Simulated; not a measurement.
{"formula": "Cs2TcI6", "space_group": "Fm-3m", "property": "altermagnetism and spin splitting", "method": {"name": "r²SCAN+rVV10", "program": "dft", "known_error": "Its classing of a given order agreed with a second analysis for all 137 antiferromagnets in our tests, so it is as sure as the calculated order and structure."}, "notes": ["The values leave out spin–orbit coupling.", "The remaining notes are on the crystal's structure and ground state.", "Without a U, the gap in r²SCAN+rVV10 of a compound with moments on an open d shell can be several times too narrow.", "With spin–orbit coupling a gap in r²SCAN+rVV10 is usually too narrow, so it needn't be nearer the real one than the gap without.", "r²SCAN+rVV10 can choose the wrong magnetic order, or give one to a crystal that really has none."], "caution": "The crystal's structure or ground state is in some doubt; see the notes after the results.", "structure": {"cell": {"a": 11.39}, "sites": [["Cs", "8c", 0.25, 0.25, 0.25], ["Tc", "4a", 0, 0, 0], ["I", "24e", 0.241, 0, 0]], "relaxed_in": "r²SCAN+rVV10", "starting_structure": "a calculated one from the Materials Project"}, "values": {"is_altermagnet": false, "largest_spin_moment_within_a_sphere_μB": 2.37}, "ground_state": {"method": "r²SCAN+rVV10", "program": "dft", "energy_above_hull_meV_per_atom": 0, "magnetic_order": "antiferromagnetic"}, "notes_on_the_results": {"notes": ["In the calculated order, spins are opposed in 2/3 of the Tc–Tc pairs at 8.05 Å and in none at 11.39 Å. The real crystal's pattern can be another.", "It isn't an altermagnet, since a translation takes one spin's atoms to the other's, which makes the two spins' bands the same at every k-point. None of the orders that were searched is one.", "The remaining notes are on the crystal's structure and ground state.", "The ground state's band edges weren't searched for again with spin–orbit coupling, so its gap with that may be too wide."]}}